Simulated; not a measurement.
{"formula": "In4Se3S", "space_group": "P6_3mc", "property": "pair of antisites", "of": {"defect": "S and Se on each other's sites", "charge": 0}, "method": {"name": "r²SCAN+rVV10 supercell, relaxed in a fixed cell", "program": "dft", "known_error": "It wasn't checked against measurement; in our tests larger cells changed it by up to 0.52 eV, and may change it by more where the two atoms aren't neighbours or leave their sites."}, "notes": ["Two nearby atoms of unlike elements, from among S and Se, were exchanged in a supercell of 112 atoms that repeats every 10.5 Å, and all atoms were relaxed in the fixed cell.", "Only the neutral defect was calculated, though in a crystal with a gap a charged one may cost less.", "An element's sites are numbered in the order in which the structure lists them."], "caution": "The crystal's structure or ground state is in some doubt; see the notes after the results.", "values": {"energy_to_exchange_two_nearby_atoms_eV": -0.05}, "structure": {"cell": {"a": 3.981, "c": 33.458}, "sites": [["In", "2a", 0, 0, 0], ["In", "2a", 0, 0, 0.0834], ["In", "2b", "1/3", "2/3", 0.2467], ["In", "2b", "1/3", "2/3", 0.3299], ["Se", "2a", 0, 0, 0.2083], ["Se", "2a", 0, 0, 0.3684], ["Se", "2b", "1/3", "2/3", 0.9615], ["S", "2b", "1/3", "2/3", 0.1164]], "relaxed_in": "r²SCAN+rVV10", "starting_structure": "a calculated one, made by putting other elements into a structure from the Materials Project or the Crystallography Open Database and relaxing it with the learned potential PET-OMat"}, "ground_state": {"method": "r²SCAN+rVV10", "program": "dft", "energy_above_hull_meV_per_atom": 8, "magnetic_order": "none"}, "notes_on_the_results": {"notes": ["The cheapest pair is S–Se1 (3.84 Å), whose exchange takes −0.05 eV. Since that is below zero, the crystal is lower with some atoms exchanged than in this order.", "The mean distance to the atoms that were nearest to each site goes from 2.55 to 2.65 Å with Se on S's site (3 In) and from 2.63 to 2.53 Å with S on Se1's site (3 In).", "The crystal's gap in r²SCAN+rVV10 is 0.90 eV, and the swap leaves no level deep in it, and no free electrons or holes.", "A learned potential (PET-OMat) gave DFT its first guesses, and found no other low minimum by pushing the atoms around this pair, leaving aside any in which it goes back. Also relaxed: S–Se3 (5.18 Å), 0.01 eV higher. The relaxation kept any symmetry that the pair has, which may be all that stops its atoms from going back.", "The remaining notes are on the crystal's structure and ground state.", "At its size, the gap in r²SCAN+rVV10 is typically 20 to 40% too narrow, by our tests, and can be under half the real one."]}, "run_times": {"this_property": ["Choice of a supercell: 1 s on 16 vCPUs (Intel Xeon).", "The learned potential PET-OMat, relaxations of a supercell with an antisite pair (112 atoms, 2 defect positions): 36 s on 16 vCPUs (Intel Xeon).", "r²SCAN+rVV10 relaxation in a fixed cell, 3 runs (112 atoms, 9 k-points): from 2.1 min (5 steps) to 3.8 min (4 steps) on 16 vCPUs (AMD EPYC), summing to 9.3 min.", "r²SCAN+rVV10 single point, 8 runs: from 14 s (16 atoms, 63 k-points) to 6.0 min (112 atoms, 32 k-points) on 16 vCPUs (AMD EPYC), summing to 24 min.", "Together these used 9.2 vCPU-hours.", "Its runs, timed or not, include those on the perfect crystal."]}}